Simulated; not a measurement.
{"material": "amorphous Sn₇₉Zn₁₄In₇ oxide", "family": "amorphous oxide semiconductors", "design": {"base": "Sn", "second": "In", "second_percent": 7, "third": "Zn", "third_percent": 14, "fourth": null, "fourth_percent": 0}, "nominal_atomic_percent": {"In": 2.48, "O": 64.6, "Sn": 27.96, "Zn": 4.96}, "method": "One cell of this glass, which learned potentials quenched from the melt and DFT then relaxed. One cell's values scatter about the glass's. Springs kept the hot anions from pairing. So fast a quench leaves more disorder than a real glass has, and the composition may really crystallise or unmix. VASP then calculated the cells in r²SCAN+rVV10 at one k-point, without spin. A cell counts as relaxed if no force is over 0.15 eV/Å. A learned potential proposes how the ions follow a strain or a field, and directions in which it slides are pinned. That can leave one cell's modulus a fifth too high. The moduli are Voigt's averages, an upper bound. Neighbours are counted within 1.32 times the cation's usual distance to its three nearest anions, and their means are over the cations. The mean bond length averages each kind of bond's median. The formation energy is from the elements' crystals and molecules, whose runs had their own cutoff and k-meshes, with no correction. The electrons' responses are plain r²SCAN's. The spectrum is of independent electrons on a finer mesh, with the empty bands raised by HSE06's shift. Tauc's line is fitted where α is 30,000 to 200,000 per cm, and no gap is given where it ends well below the cells' lowest transitions. The index is at 633 nm, from ε∞ in a finite field, with that spectrum's dispersion.", "check_against_measurements": {"summary": "Against measurements on dense films and bulk glasses of oxides and oxynitrides, this method's mean error, and its root-mean-square error in a change, were: density 1% low and 5% (45 cases); Young's modulus 18% low and 21% (29 cases); index 1% high and 3% (34 cases); dielectric constant κ 3% low and 37% (76 cases); Tauc gap 13% low and 23% (31 cases, and 1 with no value). Over amorphous materials of all sorts, they were 1% high and 2% for 50 bond lengths, and 1% high and 13% for 53 coordination numbers. No formation energy or thermal conductivity was compared.", "properties": {"density": {"bar": "met", "least_change_taken_as_resolved": "12%"}, "Young's modulus": {"bar": "missed, with an error in a change of 21% (23% among films), against a bar of 11% and 64% for predicting no change", "least_change_taken_as_resolved": "26%"}, "refractive index": {"bar": "missed, with an error in a change of 4.1% among films, against a bar of 3.5% and 19% for predicting no change", "least_change_taken_as_resolved": "7%"}, "dielectric constant κ": {"bar": "missed, with an error in a change of 37% (45% among films), against a bar of 15% and 90% for predicting no change", "least_change_taken_as_resolved": "57%"}, "mean bond length": {"bar": "missed, with an error in a change of 2.7% among films, against a bar of 2% and 22% for predicting no change", "least_change_taken_as_resolved": "4%"}, "mean coordination number": {"bar": "missed, with an error in a change of 13% (15% among films), against a bar of 10% and 69% for predicting no change", "least_change_taken_as_resolved": "17%"}}}, "atoms_in_the_cell": {"In": 2, "O": 64, "Sn": 28, "Zn": 5}, "density_g_per_cm3": 6.643, "youngs_modulus_gpa": 122.665, "mean_coordination": 5.829, "mean_bond_length_angstrom": 2.066, "formation_energy_ev_per_atom": -1.73, "bulk_modulus_gpa": 121.885, "shear_modulus_gpa": 46.036, "failures": [], "structure_from_the_learned_potential": {"cubic_cell_side_angstrom": 10.722, "positions_angstrom": {"In": [[8.035, 10.708, 9.657], [10.6, 2.459, 3.917]], "O": [[1.406, 6.765, 4.791], [0.875, 1.061, 2.46], [5.924, 5.542, 2.581], [0.518, 8.023, 7.303], [4.159, 0.743, 8.787], [9.285, 4.705, 9.991], [9.432, 9.348, 0.178], [4.63, 9.253, 3.008], [4.212, 3.787, 9.345], [1.209, 4.499, 9.038], [0.283, 4.489, 3.345], [8.645, 5.821, 3.904], [8.964, 3.661, 5.098], [5.245, 6.213, 7.894], [3.44, 4.528, 4.231], [9.248, 2.191, 7.816], [3.356, 6.739, 2.599], [7.115, 10.386, 7.829], [3.63, 3.867, 6.623], [1.115, 4.793, 6.289], [6.42, 0.887, 10.663], [3.051, 3.701, 1.725], [6.091, 2.3, 7.751], [8.347, 3.972, 1.942], [2.034, 9.944, 4.819], [1.043, 10.427, 10.578], [1.49, 10.292, 7.856], [3.521, 1.511, 3.518], [6.033, 3.32, 0.489], [4.154, 7.199, 5.314], [9.615, 10.204, 8.336], [0.923, 2.036, 8.495], [6.206, 2.794, 3.271], [3.801, 5.982, 10.638], [8.986, 1.618, 2.937], [6.15, 4.006, 5.555], [9.795, 7.57, 5.095], [6.57, 7.03, 4.8], [2.684, 6.43, 7.701], [9.692, 5.574, 7.189], [1.322, 5.805, 1.048], [5.202, 9.667, 5.776], [2.664, 2.203, 10.478], [0.426, 3.376, 0.634], [1.291, 8.723, 2.172], [4.34, 1.295, 5.789], [10.077, 10.225, 5.679], [7.325, 4.462, 7.883], [7.124, 6.351, 10.29], [0.808, 2.044, 5.719], [8.923, 1.678, 10.677], [4.136, 8.551, 0.288], [7.617, 7.625, 7.421], [9.405, 6.841, 1.679], [9.939, 7.207, 9.356], [7.423, 1.249, 5.546], [6.811, 9.132, 10.541], [7.63, 9.301, 4.974], [6.914, 8.067, 2.278], [6.814, 0.324, 2.363], [1.872, 7.76, 9.776], [4.749, 8.769, 8.042], [9.335, 9.556, 2.98], [4.15, 0.67, 1.005]], "Sn": [[5.394, 0.35, 7.274], [2.456, 7.613, 1.063], [2.888, 5.726, 5.788], [2.445, 4.332, 10.607], [0.021, 0.782, 7.09], [5.096, 7.21, 3.41], [3.862, 10.437, 4.491], [5.763, 7.78, 6.564], [0.738, 8.642, 5.4], [5.513, 9.899, 1.179], [10.16, 2.936, 9.6], [0.018, 10.094, 1.602], [10.056, 4.983, 1.297], [4.824, 2.029, 10.184], [7.45, 2.146, 1.423], [8.065, 0.209, 3.983], [8.283, 6.076, 8.601], [8.301, 7.816, 3.786], [0.686, 6.192, 8.133], [3.912, 7.382, 9.124], [10.263, 5.505, 5.14], [8.087, 7.812, 0.576], [7.269, 4.439, 3.687], [0.347, 9.067, 9.158], [5.292, 4.218, 7.713], [2.599, 1.736, 1.736], [4.599, 2.939, 4.611], [7.792, 2.873, 6.616]], "Zn": [[2.2, 5.115, 2.85], [8.474, 9.333, 6.801], [5.735, 5.231, 0.625], [1.807, 3.174, 7.129], [2.26, 0.658, 9.264]]}}, "structure_relaxed_by_dft": {"cubic_cell_side_angstrom": 10.703, "positions_angstrom": {"In": [[8.02, 10.692, 9.631], [10.582, 2.448, 3.912]], "O": [[1.411, 6.752, 4.766], [0.877, 1.057, 2.458], [5.904, 5.533, 2.573], [0.506, 7.999, 7.274], [4.156, 0.735, 8.775], [9.269, 4.695, 9.985], [9.404, 9.333, 0.179], [4.612, 9.239, 3.004], [4.22, 3.795, 9.339], [1.2, 4.494, 9.034], [0.282, 4.48, 3.34], [8.626, 5.796, 3.9], [8.966, 3.636, 5.101], [5.239, 6.213, 7.868], [3.462, 4.543, 4.223], [9.227, 2.178, 7.809], [3.347, 6.738, 2.585], [7.111, 10.367, 7.803], [3.625, 3.863, 6.619], [1.114, 4.783, 6.277], [6.413, 0.882, 10.647], [3.053, 3.707, 1.731], [6.078, 2.292, 7.752], [8.338, 3.955, 1.955], [2.04, 9.927, 4.833], [1.036, 10.406, 10.555], [1.496, 10.258, 7.828], [3.51, 1.515, 3.505], [6.036, 3.314, 0.486], [4.151, 7.195, 5.307], [9.602, 10.185, 8.315], [0.926, 2.028, 8.483], [6.181, 2.783, 3.255], [3.794, 5.98, 10.612], [8.974, 1.596, 2.93], [6.141, 4.005, 5.544], [9.773, 7.546, 5.079], [6.563, 6.997, 4.786], [2.677, 6.422, 7.696], [9.671, 5.544, 7.185], [1.306, 5.805, 1.034], [5.203, 9.66, 5.749], [2.664, 2.215, 10.454], [0.43, 3.358, 0.649], [1.277, 8.721, 2.173], [4.321, 1.306, 5.787], [10.052, 10.222, 5.646], [7.312, 4.451, 7.877], [7.101, 6.331, 10.272], [0.83, 2.034, 5.702], [8.922, 1.664, 10.671], [4.125, 8.544, 0.284], [7.608, 7.607, 7.418], [9.367, 6.834, 1.697], [9.917, 7.2, 9.35], [7.373, 1.256, 5.524], [6.785, 9.114, 10.505], [7.609, 9.258, 4.963], [6.885, 8.056, 2.259], [6.796, 0.312, 2.372], [1.868, 7.755, 9.753], [4.73, 8.772, 8.01], [9.316, 9.529, 2.974], [4.141, 0.668, 1.003]], "Sn": [[5.387, 0.35, 7.257], [2.441, 7.611, 1.059], [2.885, 5.724, 5.782], [2.448, 4.336, 10.591], [0.031, 0.778, 7.073], [5.083, 7.201, 3.403], [3.857, 10.429, 4.479], [5.765, 7.777, 6.542], [0.732, 8.619, 5.37], [5.504, 9.875, 1.181], [10.148, 2.925, 9.593], [10.702, 10.092, 1.594], [10.039, 4.972, 1.312], [4.826, 2.027, 10.161], [7.44, 2.134, 1.432], [8.048, 0.194, 3.99], [8.267, 6.059, 8.591], [8.288, 7.788, 3.755], [0.681, 6.177, 8.119], [3.908, 7.384, 9.101], [10.234, 5.478, 5.138], [8.063, 7.798, 0.56], [7.238, 4.433, 3.679], [0.35, 9.048, 9.129], [5.286, 4.217, 7.705], [2.593, 1.742, 1.723], [4.589, 2.937, 4.599], [7.779, 2.865, 6.61]], "Zn": [[2.19, 5.122, 2.854], [8.475, 9.299, 6.786], [5.701, 5.221, 0.623], [1.82, 3.16, 7.117], [2.267, 0.642, 9.25]]}}, "run_times": ["melt and quench on the learned potential PET-MAD-S 1.6 (with VASP's single points, to correct its pressure), 6 runs (99 to 101 atoms): 3,263 to 4,565 s each on 16 vCPUs (AMD EPYC).", "r²SCAN+rVV10 relaxation in VASP, 6 runs (99 to 101 atoms): 724 to 2,642 s each on 16 vCPUs (AMD EPYC, Intel Xeon).", "r²SCAN response to a field in VASP, 4 runs (99 to 101 atoms): 1,753 to 8,351 s each on 16 vCPUs (AMD EPYC, Intel Xeon).", "r²SCAN+rVV10 force constants in VASP, 4 runs (99 to 101 atoms): 1,386 to 1,816 s each on 16 vCPUs (AMD EPYC, Intel Xeon).", "r²SCAN+rVV10 elastic constants in VASP, 6 runs (99 to 101 atoms): 2,137 to 3,447 s each on 16 vCPUs (AMD EPYC, Intel Xeon).", "HSE06 levels in VASP, 4 runs (99 to 101 atoms): 276 to 396 s each on 16 vCPUs (AMD EPYC).", "r²SCAN optical spectrum in VASP, 4 runs (99 to 101 atoms): 1,193 to 2,540 s each on 16 vCPUs (AMD EPYC, Intel Xeon)."]}